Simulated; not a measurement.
{"formula": "GaBi", "space_group": "P4/nmm", "property": "Bader charges", "method": {"name": "r²SCAN+rVV10, with Bader's analysis of the density", "program": "our DFT code", "known_error": "In our tests on over 100 crystals, our DFT code's and VASP's mean charges of an element differed by 0.01 e in the median, and by about 0.3 e at most, in perchlorates, where our DFT code's match a calculation with all the electrons."}, "notes": ["A Bader charge is not an oxidation state: in a salt it's usually smaller, and in an alloy it also counts how the atoms share the space.", "Our own script averages the atoms' charges, and gives any maximum of the density on a bond between two like atoms of a non-metal or metalloid to those atoms.", "Electrons between the atoms, as in an electride, count as an atom's unless the density has a maximum there.", "The values leave out spin–orbit coupling."], "caution": "The crystal's structure or ground state is in some doubt; see the notes after the results.", "structure": {"origin_choice": 2, "cell": {"a": 3.911, "c": 6.815}, "sites": [["Ga", "2c", 0.25, 0.25, 0.1306], ["Bi", "2c", 0.25, 0.25, 0.7106]], "relaxed_in": "r²SCAN+rVV10", "starting_structure": "a calculated one from the Alexandria database"}, "values": {"mean_charges_e": {"Ga": 0.09, "Bi": -0.09}, "mean_basin_volumes_Å3": {"Ga": 19.9, "Bi": 32.2}}, "ground_state": {"method": "r²SCAN+rVV10", "program": "our DFT code", "energy_above_hull_meV_per_atom": 133, "magnetic_order": "none"}, "notes_on_the_results": {"notes": ["The remaining notes are on the crystal's structure and ground state.", "The crystal's relaxation began in space group Pmmn with 4 atoms in the primitive cell, and ended within 0.03 Å of the higher symmetry of space group P4/nmm.", "Another structure of this formula, one from the Materials Project in space group F-43m, lies 129 meV per atom below the crystal."]}, "run_times": {"this_property": ["Our DFT code, r²SCAN+rVV10 single point with Bader charges (4 atoms, 2,016 k-points): 17 s on 4 vCPUs (Intel Xeon)."]}}